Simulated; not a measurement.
{"formula": "AuRhF5", "space_group": "C2/c", "property": "band gap and magnetic moments under pressure", "method": {"name": "r²SCAN, from cells of slightly less and more volume with the shape and atoms relaxed, at 0 K", "program": "dft", "known_error": "In our tests of r²SCAN on nine mostly stiff crystals without moments, the gap's dE/d ln V was on average 1.0 eV from the measured one and its dE/dP 7 meV per GPa, though a soft crystal's error per GPa can be many times that, and those tests say nothing of a magnet's slopes."}, "notes": ["The slopes leave out spin–orbit coupling, which can change them.", "The remaining notes are on the crystal's structure and ground state.", "r²SCAN can choose the wrong magnetic order, or give one to a crystal that really has none."], "caution": "Some of these results are doubtful; see the notes after them.", "values": {"gap_slope_with_pressure_meV_per_GPa": 18.6, "gap_slope_with_log_volume_eV": -0.61, "least_direct_gap_slope_with_log_volume_eV": -0.89, "log_moment_slope_with_log_volume": -0.07, "hydrostatic_bulk_modulus_GPa": 32.9}, "structure": {"cell": {"a": 6.219, "b": 9.477, "c": 7.318, "beta": 102.2}, "sites": [["Au", "4e", 0, 0.3619, 0.25], ["Rh", "4a", 0, 0, 0], ["F", "4e", 0, 0.9194, 0.25], ["F", "8f", 0.0684, 0.1958, 0.4469], ["F", "8f", 0.1781, 0.4729, 0.9227]], "relaxed_in": "r²SCAN", "starting_structure": "a calculated one from the Alexandria database"}, "ground_state": {"method": "r²SCAN", "program": "dft", "energy_above_hull_meV_per_atom": 99, "band_gap_eV": 0.58, "band_gap_with_spin_orbit_eV": 0.57, "magnetic_order": "ferromagnetic"}, "notes_on_the_results": {"notes": ["With 2% less and more volume (steps of 0.02 in ln V), and the shape and atoms relaxed, in the same magnetic order, the pressure changes by +0.59 and −0.73 GPa, which is a bulk modulus of 32.9 GPa. Each 1% of volume changes a by 0.29%, b by 0.49% and c by 0.44%, and the angles too.", "The r²SCAN gap changes by +16 meV when squeezed and by −9 meV when stretched, so dE/d ln V is −0.61 eV and dE/dP is 18.6 meV per GPa. The two sides differ, so that slope is rough.", "The least direct gap changes by +16 meV when squeezed and by −20 meV when stretched, so its dE/d ln V is −0.89 eV and its dE/dP is 26.9 meV per GPa.", "The integral of the spin density's size, which is 0.17 μB per atom, changes by +0.25% when squeezed and by −0.03% when stretched, so d ln m/d ln V is −0.07. The net moment doesn't change.", "A small strain leads to a lower energy, so the structure may be unstable, and these results are for it with its symmetry kept.", "A slope of under 1 eV in the volume is within the method's error, so even its sign is unsure.", "The remaining notes are on the crystal's structure and ground state.", "Without a U, the gap in r²SCAN of a compound with moments on an open d shell can be several times too narrow."]}, "run_times": {"this_property": ["r²SCAN relaxation in a fixed cell, 9 runs (14 atoms, 192 k-points, spin-polarised): from 20 s (2 steps) to 45 s (5 steps) on 16 vCPUs (AMD EPYC), summing to 4.8 min.", "r²SCAN single point with band energies, 3 runs (14 atoms, 192 k-points, spin-polarised): from 15 s (bands at 61 k-points) to 21 s (bands at 62 k-points) on 16 vCPUs (AMD EPYC), summing to 54 s.", "Together these used 90 vCPU-minutes."]}}